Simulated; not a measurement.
{"formula": "FrCuCm2S4", "space_group": "Cmcm", "property": "refractive index and optical absorption", "method": {"name": "r²SCAN+rVV10 by independent particles, moved to HSE06's gap, without excitons, local fields, phonons or spin–orbit coupling", "program": "dft", "known_error": "We have no test on magnets, and in our tests on 54 other crystals with direct gaps over 1.2 eV, it missed the refractive index measured below the gap by 3% on average."}, "notes": ["In a magnet one shift for all transitions is crude, and those within an ion's own shell, which colour many such crystals, are missing. If p, d or f levels of Cm form a band edge, spin–orbit coupling mixes them, which can brighten a weak or forbidden transition, though not one that parity forbids, and can shrink the spread between polarisations. r²SCAN+rVV10 misplaces the f levels of Cm, so the transitions from or to them are unreliable.", "The onsets share the error of HSE06's gap. We have no test on such magnets, and in our tests on four magnetic dioxides of actinides HSE06 missed the measured gap by 0.3 eV on average.", "Coordinates of k are in the reciprocal axes of the conventional cell.", "The remaining notes are on the crystal's structure and ground state.", "Nearly all the compounds of Cm and Fr from which the hull is built are copies of like elements' compounds, so a missing competing phase is likelier than usual.", "The gap in r²SCAN+rVV10 is typically 20 to 30% too narrow, by our tests.", "r²SCAN+rVV10 can choose the wrong magnetic order, or give one to a crystal that really has none."], "caution": "Some of these results are doubtful; see the notes after them.", "structure": {"cell": {"a": 4.054, "b": 14.336, "c": 13.963}, "sites": [["Fr", "4c", 0, 0.1031, 0.25], ["Cu", "4c", 0, 0.8295, 0.25], ["Cm", "8f", 0, 0.3661, 0.0595], ["S", "4a", 0, 0, 0], ["S", "4c", 0, 0.4124, 0.25], ["S", "8f", 0, 0.2555, 0.6072]], "relaxed_in": "r²SCAN+rVV10", "starting_structure": "a guess, made by putting other elements into another crystal's structure, with its cell estimated from like compounds, by learned potentials and a fit to DFT's volumes"}, "values": {"refractive_index_at_long_wavelengths": 2.49, "electronic_permittivity": 6.19, "refractive_index_at_589_nm": 2.7, "refractive_index_at_589_nm_by_polarisation": {"along a": 2.72, "along b": 2.59, "along c": 2.78}, "birefringence_at_long_wavelengths": 0.128, "birefringence_at_589_nm": 0.195, "abbe_number": null, "onset_of_direct_absorption_at_1_per_μm_eV": 2.66, "onset_above_band_gap_eV": 0.74, "onset_of_direct_absorption_at_10_per_μm_eV": 3.11, "direct_absorption_at_589_nm_per_μm": 0.51, "efficiency_of_an_ideal_solar_cell_0.5_μm_thick_by_direct_absorption_percent": 12.9}, "ground_state": {"method": "r²SCAN+rVV10", "program": "dft", "energy_above_hull_meV_per_atom": 0, "magnetic_order": "antiferromagnetic"}, "notes_on_the_results": {"notes": ["Every transition is moved up by 0.71 eV, which makes the least direct gap 1.96 eV, as in HSE06. The band gap in HSE06 is 1.92 eV, and without phonons nothing is absorbed between the two.", "The transition across r²SCAN+rVV10's least direct gap, at the zone-boundary point k = (0, 1, 0), is forbidden or nearly so: its Kane energy 2|p|²/m is under 0.01 eV. The first transition at that point whose mean Kane energy is 1 eV or more lies 1.47 eV higher.", "Direct absorption that is under 1 per μm, but can still matter in a thick piece, begins at the least direct gap of 1.96 eV.", "Some polarisation reaches 1 per μm at 2.39 eV, and at 2.71 eV all of them do, a spread of 0.33 eV. By axis, it is first reached at 2.58 eV along a, 2.39 eV along b and 2.64 eV along c. In between, the strongest absorption falls back to 0.91 per μm, at 2.46 eV.", "Up to 9 eV, the mean ε₂, smoothed by 0.1 eV, has peaks of 5.3 at 3.4 eV, 5.8 at 4.4 eV and 6.3 at 7.3 eV.", "Light of 589 nm lies above the direct gap, so the index there is the real part of a complex one, which we haven't tested and which can change fast with the wavelength. The mean index rises by 0.1795 from 656 to 486 nm, for an Abbe number of 9.5, which doesn't count, since the crystal absorbs at or near those wavelengths.", "Sunlight (AM1.5G) offers 16.5 mA/cm² above the band gap of 1.92 eV, of which a film 500 nm thick on a mirror, with no reflection at its front, absorbs 8.8. With only the radiative loss of a perfect absorber with that gap, a film's efficiency would be 12.9%."]}, "run_times": {"this_property": ["HSE06 single point with band energies (16 atoms, 12 k-points, bands at 3 k-points, spin-polarised): 3.3 min on 32 vCPUs (Intel Xeon).", "r²SCAN+rVV10 single point with independent-particle optics, 2 runs (16 atoms, 96 k-points, spin-polarised): 2.7 min (1 k-point for the optics, 73 empty bands) and 23 min (122 empty bands, k·p interpolation between the k-points) on 16 vCPUs (Intel Xeon).", "Together these used 8.7 vCPU-hours."]}}